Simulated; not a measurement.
{"formula": "Zr3NbCu2", "space_group": "P4/mmm", "property": "plasma frequency and Fermi velocity", "method": {"name": "r²SCAN", "program": "The DFT code and BoltzTraP2 26.3.1", "known_error": "In our tests on 28 metals, its plasma frequencies missed the measured ones by 13% in the median and were mostly too high, most of all in the magnets Fe and FeSn, at 1.7 and 2.6 times the measured."}, "notes": ["BoltzTraP2 interpolated the bands from 1617 irreducible k-points. The sums over the Fermi surface are at 300 K, without spin–orbit coupling. The plasma frequency is Drude's, unscreened. All electrons are taken to have one mean free path λ, which isn't calculated. Correlations that make electrons heavier are left out.", "These are the figures of the magnetic order that is given, and can change much with that order.", "The remaining notes are on the crystal's structure and ground state.", "r²SCAN can give a metal moments that are too large, or that the real one lacks, and can choose the wrong order."], "caution": "The crystal's structure or ground state is in some doubt; see the notes after the results.", "values": {"plasma_frequency_eV": 3.89, "rms_fermi_velocity_1e5_m_per_s": 3.24, "resistivity_times_mean_free_path_1e-16_ohm_m2": 11.5, "lowest_plasma_frequency_eV": 2.24, "highest_plasma_frequency_eV": 4.49, "resistivity_times_mean_free_path_along_best_axis_1e-16_ohm_m2": 8.56, "resistivity_times_mean_free_path_along_worst_axis_1e-16_ohm_m2": 38.2}, "structure": {"cell": {"a": 3.294, "c": 10.177}, "sites": [["Zr", "1a", 0, 0, 0], ["Zr", "2g", 0, 0, 0.3234], ["Nb", "1d", 0.5, 0.5, 0.5], ["Cu", "2h", 0.5, 0.5, 0.1662]], "relaxed_in": "r²SCAN", "starting_structure": "a calculated one from the Alexandria database"}, "ground_state": {"method": "r²SCAN", "program": "dft", "energy_above_hull_meV_per_atom": 88, "magnetic_order": "antiferromagnetic", "kind_of_order_is_decided_in_this_method": false}, "notes_on_the_results": {"notes": ["The plasma frequency is 4.49 eV in the ab plane and 2.24 along c, with a root mean square of 3.89. On their own k-mesh, these sums have 1.01 states per eV and atom at the Fermi level.", "The resistivity times λ is 8.56 × 10⁻¹⁶ Ω m² in the ab plane and 38.2 along c, with a harmonic mean of 11.5.", "The remaining notes are on the crystal's structure and ground state.", "The magnetic order is undecided, since the lowest states are too close to rank with confidence."]}, "run_times": {"this_property": ["r²SCAN single point with band energies, 13 runs (12 atoms, 484 k-points, spin-polarised): from 14 s (bands at 56 k-points) to 2.0 min (bands at 320 k-points) on 16 vCPUs, summing to 9.8 min.", "BoltzTraP2, band interpolation and Boltzmann transport, 5 runs (12 atoms): from 5 s (22 bands, 56 irreducible k-points) to 24 s (24 bands, 1,617 irreducible k-points) on 4 vCPUs (AMD EPYC), summing to 53 s.", "Together these used 2.7 vCPU-hours."]}}